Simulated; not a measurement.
{"formula": "ZnAl4", "space_group": "I4/m", "property": "optical response and colour of a metal", "method": {"name": "r²SCAN", "program": "dft", "known_error": "In our tests on 21 metals, its reflectance near 633 nm missed the measured one by 4 percentage points in the median, but by 19 to 28 in copper, TiN and AuAl₂, and in an earlier test by 38 in VN."}, "notes": ["The spectrum is that of independent particles, without local fields or spin–orbit coupling. The free electrons' damping isn't calculated, but taken as 0.1 eV. The transitions between bands are smeared by 0.1 eV, and their lifetimes, which would smooth peaks and dips, are left out.", "A reflectance is a flat surface's at normal incidence, and the colour is that of its mirror reflection in daylight. They and ε are means over polarisations. The film is free-standing and has that mean ε, and the sunlight is AM1.5G. The sphere is far smaller than the wavelength, and a value for a range is a mean over photon energy. The dip is the lowest clear local minimum from 390 to 750 nm, and its place is only rough.", "The lowest plasmon is taken as the first energy at which ε₁ rises through zero with an ε₂ under 2, or under 5 if that zero is sharp. The strongest peak of energy loss can lie far higher. Over 8 eV ε₁ often grazes zero, so the plasmon can be many eV wide, and another zero could have counted. Its energy hasn't been tested against measurement."], "caution": "The crystal's structure or ground state is in some doubt; see the notes after the results.", "values": {"unscreened_plasma_energy_of_free_electrons_eV": 11.68, "least_unscreened_plasma_energy_over_polarisations_eV": 11.48, "polarisation_of_plasmon_and_onset": "none, as they are those of the mean ε", "lowest_plasmon_eV": 15.79, "interband_onset_eV": null, "reflectance_percent": {"450 nm": 89, "550 nm": 87, "633 nm": 83, "650 nm": 82}, "permittivity_at_633_nm": {"ε1": -45, "ε2": 42}, "dip_in_reflectance": {"wavelength_nm": 700, "reflectance_percent": 78}, "interband_ε2": {"0.5 eV": 94, "0.75 eV": 68, "1 eV": 30, "1.25 eV": 17, "1.5 eV": 16, "2 eV": 37, "3 eV": 7.9, "5 eV": 1.4}, "plasmonic_quality_−ε1/ε2_at_633_nm": 1.1, "colour_CIELAB": {"L*": 95, "a*": -1, "b*": -1, "C*": 2}, "sunlight_absorbed_by_an_opaque_piece_percent": 11, "daylight_through_a_10_nm_film_percent": 7, "width_of_hyperbolic_range_eV": 0.0, "absorption_of_a_small_sphere_in_water_um2_per_um3": {"400 to 700 nm": 3.3, "700 to 1350 nm": 1.1}, "mean_interband_ε2_from_800_to_2500_nm": 39}, "structure": {"cell": {"a": 6.303, "c": 3.967}, "sites": [["Zn", "2a", 0, 0, 0], ["Al", "8h", 0.2004, 0.3991, 0]], "relaxed_in": "r²SCAN", "starting_structure": "a calculated one from the Alexandria database"}, "ground_state": {"method": "r²SCAN", "program": "dft", "energy_above_hull_meV_per_atom": 31, "magnetic_order": "none"}, "notes_on_the_results": {"notes": ["The free electrons' plasma energy is 11.68 eV (11.5 across c and 12.1 along c). With the transitions between bands, the lowest plasmon lies at 15.79 eV, where the mean ε₁ rises through zero and ε₂, with the free electrons' part, is 0.15.", "Up to 8 eV, the mean ε₂ of the transitions between bands has a local peak of 44 at 1.9 eV. It is already over 1 at 0.3 eV, the lowest energy that is looked at, so no onset is given. A clear window, in which it stays under 1 just above the plasmon, is looked for only where the plasmon lies under 5 eV.", "Between 0.5 and 5 eV, a small sphere of it in water absorbs with its most prominent peak at 1.72 eV, where its cross-section for each volume is 3.5 μm² per μm³ and ε is −26 + 35i for the polarisation that absorbs most. By 5 eV that cross-section has risen further, to 25. The sphere's plasmon needs ε₁ near −3.5 and a small ε₂.", "The remaining notes are on the crystal's structure and ground state.", "Another structure of this formula, one from Alexandria in space group R-3m, lies 13 meV per atom below the crystal."]}, "run_times": {"this_property": ["r²SCAN single point with independent-particle optics (5 atoms, 768 k-points, 384-point k-mesh for the optics, 39 bands, k·p interpolation between the k-points): 19 s on 4 vCPUs (AMD EPYC)."]}}